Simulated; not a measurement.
{"formula": "Zr6Ga2C", "space_group": "P2_1/c", "property": "plasma frequency and Fermi velocity", "method": {"name": "r²SCAN", "program": "The DFT code and BoltzTraP2 26.3.1", "known_error": "In our tests on 28 metals, its plasma frequencies missed the measured ones by 13% in the median and were mostly too high, most of all in the magnets Fe and FeSn, at 1.7 and 2.6 times the measured."}, "notes": ["BoltzTraP2 interpolated the bands from 1222 irreducible k-points. The sums over the Fermi surface are at 300 K, without spin–orbit coupling. The plasma frequency is Drude's, unscreened. All electrons are taken to have one mean free path λ, which isn't calculated. Correlations that make electrons heavier are left out.", "These are the figures of the magnetic order that is given, and can change much with that order."], "caution": "The crystal's structure or ground state is in some doubt; see the notes after the results.", "structure": {"cell": {"a": 5.792, "b": 7.072, "c": 10.359, "beta": 122.75}, "sites": [["Zr", "4e", 0.137, 0.0279, 0.2546], ["Zr", "4e", 0.1929, 0.7015, 0.0491], ["Zr", "4e", 0.3812, 0.1664, 0.0461], ["Ga", "4e", 0.3157, 0.1113, 0.7442], ["C", "2a", 0, 0, 0]], "relaxed_in": "r²SCAN", "starting_structure": "a calculated one from the Alexandria database"}, "values": {"plasma_frequency_eV": 1.71, "rms_fermi_velocity_1e5_m_per_s": 1.68, "resistivity_times_mean_free_path_1e-16_ohm_m2": 30.7, "lowest_plasma_frequency_eV": 1.48, "highest_plasma_frequency_eV": 1.85, "resistivity_times_mean_free_path_along_best_axis_1e-16_ohm_m2": 27.2, "resistivity_times_mean_free_path_along_worst_axis_1e-16_ohm_m2": 38.7, "spin_polarisation_of_current_percent": -2}, "ground_state": {"method": "r²SCAN", "program": "dft", "energy_above_hull_meV_per_atom": 98, "magnetic_order": "ferromagnetic", "kind_of_order_is_decided_in_this_method": false}, "notes_on_the_results": {"notes": ["The plasma frequency is 1.85 eV along b, 1.78 at 13° from c and 1.48 at 13° from the normal to the bc plane, with a root mean square of 1.71.", "The resistivity times λ is 27.2 × 10⁻¹⁶ Ω m² along b, 28.4 at 11° from c and 38.7 at 11° from the normal to the bc plane, with a harmonic mean of 30.7.", "The mean plasma frequency is 1.19 eV for the majority spin and 1.22 eV for the minority spin, which add in squares. In these sums the two spins have 0.32 and 0.46 states per eV and atom, with root-mean-square velocities of 1.83 and 1.57 × 10⁵ m/s. With one relaxation time, the current's spin polarisation is 2%, in favour of the minority spin.", "The remaining notes are on the crystal's structure and ground state.", "The magnetic order is undecided, since the lowest states are too close to rank with confidence. DFT often gives a metal weak moments that the real one lacks, so this one's may not be real."]}, "run_times": {"this_property": ["r²SCAN single point with band energies, 9 runs (18 atoms, 240 k-points, spin-polarised): from 75 s (bands at 438 k-points) to 2.0 min (bands at 407 k-points) on 16 vCPUs (AMD EPYC), summing to 15 min.", "BoltzTraP2, band interpolation and Boltzmann transport, 4 runs (18 atoms, 24 bands): from 5 s (438 irreducible k-points) to 11 s (1,222 irreducible k-points) on 4 vCPUs, summing to 29 s.", "Together these used 4.1 vCPU-hours."]}}